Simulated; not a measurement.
{"formula": "Ta5Ni4As4", "space_group": "I4/m", "property": "electric field gradients and quadrupole couplings", "method": {"name": "r²SCAN", "program": "our DFT code", "known_error": "In our tests on 74 crystals, 83 quadrupole couplings of various elements lay typically 10% from the measured ones, and within 25% four times in five, though small ones can be far off."}, "notes": ["The gradients are for atoms at rest. Vzz is the tensor's principal value of largest size. A coupling is the size of eQVzz/h, for the isotope's tabulated quadrupole moment Q (Stone, IAEA, INDC(NDS)-0833, 2021). A site's number counts its element's sites in the structure's order.", "Spin–orbit coupling is left out, which can move the gradients at and beside Ta. In our tests it moved some heavy elements' by next to nothing, and Bi's in Bi₂Se₃ by over half.", "The gradient at Ni is less sure than the known error says. In our repeats of gradients over 0.3 × 10²¹ V/m² that passed our other checks, our DFT code's and VASP's sizes differed by over a quarter at 17 of 48 sites of Ni and 12 of 44 of Ir, against 4% of all others."], "caution": "Some of these results are doubtful; see the notes after them.", "values": {"sites": {"Ta1": {"Vzz_1e21_V_per_m2": -7.28, "asymmetry": 0.0, "isotope": "181Ta", "quadrupole_coupling_size_MHz": 558, "highest_NQR_line_MHz": 120}, "Ta2": {"Vzz_1e21_V_per_m2": -11.9, "asymmetry": 0.33, "isotope": "181Ta", "quadrupole_coupling_size_MHz": 914, "highest_NQR_line_MHz": 194}, "Ni": {"Vzz_1e21_V_per_m2": -2.56, "asymmetry": 0.47, "isotope": "61Ni", "quadrupole_coupling_size_MHz": 10.0, "highest_NQR_line_MHz": 5.19}, "As": {"Vzz_1e21_V_per_m2": 3.4, "asymmetry": 0.61, "Vzz_axis": "at right angles to c", "isotope": "75As", "quadrupole_coupling_size_MHz": 25.6, "highest_NQR_line_MHz": 13.6}}}, "structure": {"cell": {"a": 10.121, "c": 3.641}, "sites": [["Ta", "2a", 0, 0, 0], ["Ta", "8h", 0.3059, 0.3704, 0], ["Ni", "8h", 0.1086, 0.5851, 0], ["As", "8h", 0.0573, 0.2588, 0]], "relaxed_in": "r²SCAN", "starting_structure": "a guess, made by putting other elements into another crystal's structure, and relaxing or resizing it with learned potentials"}, "ground_state": {"method": "r²SCAN", "program": "our DFT code", "energy_above_hull_meV_per_atom": 50, "magnetic_order": "none"}, "notes_on_the_results": {"notes": ["By Löwdin's projections, As's p orbital along the axis of Vzz holds 1.25 electrons, and the two across it 1.27 each on average. These counts move charge from anions to cations, so they compare only between sites with like neighbours, and to about 0.03 electron. In our tests an imbalance of under 0.2 electron followed the gradient poorly.", "At Ta1, Ta2 and Ni, a coarser mesh of k-points may change the gradient by up to a quarter, or by 0.04 × 10²¹ V/m² where it is small."]}, "run_times": {"this_property": ["Our DFT code, r²SCAN single point with electric field gradients, 2 runs (13 atoms): 11 s (1,029 k-points) and 15 s (648 k-points) on 16 vCPUs.", "Our DFT code, r²SCAN single point (13 atoms, 648 k-points): 12 s on 16 vCPUs (AMD EPYC).", "Together these used 10 vCPU-minutes."]}}